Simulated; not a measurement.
{"formula": "BaGeO3", "space_group": "P-1", "property": "orbital make-up of the electronic states", "method": {"name": "r²SCAN, with Löwdin's projections of the states", "program": "our DFT code", "known_error": "In our tests on 61 crystals, our DFT code and VASP agreed within 0.05 eV on a centre and 1 point on a share nine times in ten, but another choice of orbitals often changes a share by 10 to 60% of itself, and typically moves a centre by 0.1 eV, or by 0.3 for an early metal's d and 0.7 for a metal's p."}, "notes": ["Our DFT code projects the states on free atoms' orbitals, made orthogonal by Löwdin's method, and our own script averages over energy, so counts and shares are approximate.", "A shell's centre is the mean energy of the middle 80% of its filled states, over all its element's atoms, and its marks are the means around their 10% and 90% points. Its count includes its share of the bonds, so a formally empty shell has one too.", "What a shell has below the lowest energy that is counted, as in the 2s bands of N, O and F, is left out, so its count can be short.", "Energies are from the valence-band top, and states are counted down to −12 eV, or −17 for Ba 5p and Ge 4s. A shell may have gaps between its marks, so its centre is a mean and needn't be a level. Weight in a distant band can pull a mark far out, and the centre too.", "The shares of the highest filled and the lowest empty state are means over any states that are degenerate with them. Those within 0.3 eV can differ, since a flatter band nearby can outweigh that state.", "The empty d shell of Ba is projected on for the shares, and not for the counts.", "The d shell of Ba is wide enough to take in part of the neighbours' states, so its weight in the filled states can be too high.", "These states are calculated without spin–orbit coupling, which would split Ba 5p.", "The remaining notes are on the crystal's structure and ground state.", "The gap in r²SCAN is typically 20 to 30% too narrow, by our tests."], "caution": "Some of these results are doubtful; see the notes after them.", "structure": {"cell": {"a": 9.029, "b": 10.393, "c": 11.638, "alpha": 106.03, "beta": 90.24, "gamma": 102.19}, "sites": [["Ba", "2i", 0.0635, 0.3537, 0.1533], ["Ba", "2i", 0.1083, 0.3522, 0.5194], ["Ba", "2i", 0.2488, 0.0034, 0.0091], ["Ba", "2i", 0.2485, 0.9963, 0.506], ["Ba", "2i", 0.4127, 0.6509, 0.3406], ["Ba", "2i", 0.4219, 0.6547, 0.9813], ["Ge", "2i", 0.0036, 0.0068, 0.7512], ["Ge", "2i", 0.1007, 0.7138, 0.2146], ["Ge", "2i", 0.237, 0.2899, 0.8577], ["Ge", "2i", 0.2594, 0.7122, 0.7088], ["Ge", "2i", 0.4038, 0.2894, 0.3529], ["Ge", "2i", 0.4965, 0.9915, 0.7486], ["O", "2i", 0.0003, 0.9176, 0.8558], ["O", "2i", 0.0376, 0.0815, 0.3974], ["O", "2i", 0.0901, 0.3786, 0.8416], ["O", "2i", 0.0904, 0.6157, 0.6316], ["O", "2i", 0.1192, 0.876, 0.1856], ["O", "2i", 0.1267, 0.7322, 0.3665], ["O", "2i", 0.1807, 0.1279, 0.7467], ["O", "2i", 0.2204, 0.6154, 0.1371], ["O", "2i", 0.2459, 0.7412, 0.862], ["O", "2i", 0.2508, 0.2649, 0.9983], ["O", "2i", 0.2824, 0.3849, 0.3202], ["O", "2i", 0.3198, 0.874, 0.6795], ["O", "2i", 0.3721, 0.259, 0.4908], ["O", "2i", 0.3882, 0.1295, 0.241], ["O", "2i", 0.4035, 0.6189, 0.6512], ["O", "2i", 0.4075, 0.3895, 0.8348], ["O", "2i", 0.4585, 0.9185, 0.3547], ["O", "2i", 0.4978, 0.0815, 0.8968]], "relaxed_in": "r²SCAN", "starting_structure": "a calculated one from the Alexandria database"}, "values": {"filled_shells": {"Ba 5p": {"electrons_per_atom": 5.9, "centre_eV": -9.94, "lower_mark_eV": -10.2, "upper_mark_eV": -8.9}, "Ge 4s": {"electrons_per_atom": 0.5, "centre_eV": -6.54, "lower_mark_eV": -7.8, "upper_mark_eV": -4.4}, "Ge 4p": {"electrons_per_atom": 1.0, "centre_eV": -3.44, "lower_mark_eV": -5.8, "upper_mark_eV": -1.6}, "O 2p": {"electrons_per_atom": 5.2, "centre_eV": -1.69, "lower_mark_eV": -5.1, "upper_mark_eV": -0.3}}, "shares_within_0.3_eV_of_the_valence_band_top_percent": {"O 2p": 94, "Ba 5d": 2, "the rest": 4}, "shares_within_0.3_eV_of_the_conduction_band_bottom_percent": {"Ge 4s": 14, "O 2p": 12, "Ba 5d": 3, "Ge 4p": 1, "the rest": 69}, "shares_of_the_highest_filled_state_percent": {"O 2p": 96, "Ba 5d": 1, "the rest": 3}, "shares_of_the_lowest_empty_state_percent": {"Ge 4s": 13, "O 2p": 10, "Ba 5d": 2, "Ge 4p": 1, "the rest": 74}}, "ground_state": {"method": "r²SCAN", "program": "our DFT code", "energy_above_hull_meV_per_atom": 6, "magnetic_order": "none"}, "notes_on_the_results": {"notes": ["The highest energy at which Ba 5p holds most of the states is −9.60 eV, and the next band begins 2.40 eV above that.", "The rest of the states lies in shells that aren't named, such as most elements' outer s, or in no orbital, as between the atoms. At the conduction-band bottom it is so large that the named shells are a poor description. Most metals' empty p shells aren't projected on, so their neighbours' counts and shares take in part of that weight.", "The remaining notes are on the crystal's structure and ground state.", "The crystal lies 6 meV per atom above another structure of this formula, one from OQMD in space group C2/c."]}, "run_times": {"this_property": ["Our DFT code, r²SCAN single point with density of states, 2 runs (60 atoms, 3×3×3 k-mesh, 210-point k-mesh for the density of states): 13 to 24 min each on 16 vCPUs (AMD EPYC).", "Of these, the runs added for the analysis of the shells (methods run: r²SCAN) used 3.5 vCPU-hours.", "Of these, the runs added for the analysis of the band edges (methods run: r²SCAN) used 6.5 vCPU-hours.", "A calculation may also rest on runs that weren't added for it."]}}